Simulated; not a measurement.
{"material": "amorphous Ta₆₄La₃₆ oxide", "nominal_atomic_percent": {"La": 11.46, "O": 68.15, "Ta": 20.38}, "how_its_cells_were_made": "The learned potential PET-MAD-S 1.6 cooled 6 melts of about 100 atoms (starting temperature 4000 to 4400 K) at 88 to 97 K/ps, with its pressure corrected to DFT's, to 45% of their starting temperature, and then to 300 K in a few ps. VASP, in r²SCAN+rVV10 without spin, then relaxed each glass's atoms and volume at 0 K. Springs kept the hot anions from pairing. So fast a quench leaves more disorder than a real glass has, and the composition may really crystallise or unmix.", "cell": "Number 3 of 6. One cell's values scatter about the glass's.", "atoms_in_the_cell": {"La": 12, "O": 68, "Ta": 20}, "structure": {"method": "A learned potential's quench, last relaxed in r²SCAN+rVV10 by our DFT code.", "cubic_cell_side_angstrom": 11.215, "positions_angstrom": {"La": [[3.81, 9.09, 7.75], [7.35, 1.37, 4.32], [0.5, 10.17, 10.2], [10.14, 7.48, 6.4], [0.19, 10.46, 3.45], [9.21, 4.36, 2.51], [5.1, 5.49, 9.14], [6.96, 8.13, 4.64], [4.02, 10.27, 3.85], [5.98, 2.43, 0.53], [2.61, 5.05, 0.86], [0.11, 3.24, 9.66]], "O": [[2.5, 4.39, 8.68], [4.06, 9.53, 1.64], [2.25, 3.25, 2.47], [4.7, 6.21, 0.3], [6.23, 8.12, 8.58], [0.67, 5.4, 10.74], [3.21, 5.37, 5.79], [8.98, 1.49, 6.17], [2.75, 6.25, 3.08], [2.86, 2.23, 5.71], [8.12, 9.98, 9.98], [8.37, 8.66, 2.72], [2.15, 11.12, 0.31], [6.04, 11.08, 0.64], [9.69, 7.54, 11.15], [1.73, 10.39, 8.17], [1.93, 2.7, 11.1], [7.14, 6.3, 10.39], [10.55, 3.33, 4.34], [5.84, 0.16, 5.96], [4.48, 7.97, 4.96], [11.1, 9.67, 5.91], [10.56, 8.01, 3.86], [0.32, 6.32, 8.0], [9.59, 5.02, 9.54], [5.89, 5.85, 5.44], [0.1, 1.01, 1.74], [4.42, 1.19, 10.21], [8.41, 9.32, 6.21], [9.06, 4.13, 6.73], [0.06, 6.29, 2.24], [10.14, 3.22, 0.65], [9.2, 2.44, 8.67], [3.12, 6.87, 7.95], [9.37, 11.11, 4.29], [4.17, 3.79, 10.66], [8.81, 10.84, 1.41], [2.24, 0.84, 3.36], [8.01, 1.49, 10.91], [4.94, 1.49, 3.83], [1.75, 1.81, 8.61], [6.89, 8.35, 0.5], [10.31, 0.84, 10.42], [6.92, 0.86, 8.43], [7.65, 3.8, 4.16], [0.94, 8.0, 9.94], [6.7, 4.48, 1.42], [8.41, 6.38, 1.81], [7.04, 5.23, 7.69], [3.89, 0.85, 7.77], [6.43, 10.2, 3.29], [9.86, 10.93, 8.15], [9.21, 7.6, 8.68], [0.3, 1.12, 6.18], [8.25, 2.12, 2.22], [4.01, 9.6, 9.96], [6.86, 3.65, 9.84], [0.55, 3.88, 6.97], [5.7, 6.72, 2.9], [4.75, 3.17, 8.11], [1.91, 8.81, 3.65], [2.88, 10.54, 5.89], [3.9, 1.29, 1.43], [8.46, 6.3, 5.19], [4.38, 4.19, 3.76], [6.53, 2.87, 6.24], [11.0, 9.19, 1.44], [0.98, 6.52, 5.48]], "Ta": [[7.65, 8.05, 9.72], [3.43, 2.52, 3.99], [9.53, 1.46, 0.97], [10.46, 2.84, 6.06], [4.3, 6.09, 4.35], [5.65, 1.5, 7.22], [9.88, 7.74, 1.92], [3.44, 2.51, 9.32], [8.23, 4.1, 8.72], [2.04, 0.61, 6.97], [6.41, 6.27, 1.14], [7.23, 9.91, 1.59], [8.58, 0.51, 9.33], [2.01, 1.56, 1.45], [1.96, 5.51, 7.26], [4.11, 10.69, 0.22], [10.86, 6.71, 9.85], [9.63, 10.77, 6.18], [7.42, 4.76, 5.73], [1.12, 7.15, 3.73]]}}, "density": {"method": "The volume that VASP's r²SCAN+rVV10 gave after the learned potential's quench.", "known_error": "It was 4% from the measured density (root mean square) in 45 oxide glasses and dense films.", "g_per_cm3": 7.5}, "thermal_conductivity": {"method": "Calculated by the harmonic theory of Allen and Feldman, in r²SCAN+rVV10 without spin, by our plane-wave PAW DFT code. That relaxed the cell's atoms again at its volume, to 0.003 eV/Å, and found its force constants by perturbation theory, at 500 eV and Γ. They were interpolated to 4×4×4 wavevectors, with the long-ranged forces of the Born charges. A mode's diffusivity sums its couplings to the others by the heat flux, and we gave that sum's delta function a Gaussian's standard deviation of 0.98 meV, which is four spacings of the lower half of the modes. The modes have Bose–Einstein statistics, and the structure is frozen at every temperature. Anharmonicity, the long free paths of sound waves, any electrons' heat and a film's interfaces are left out.", "known_error": "It usually reads low, and it failed its check on films. For about 55 bulk oxide glasses at room temperature, it gave a median 0.8 of the measured value, and 0.65 to 1.1 for eight in ten. About a quarter of those were measured as diffusivities, which we multiplied by our own heat capacities. For 19 oxide and nitride films the median was 0.8 too, but that range was 0.5 to 1.6, and it predicted the changes between one laboratory's films no better than assuming none. In–Zn and In–Ga–Zn oxides read 0.45 to 0.75, and no oxide of Hf or Zr could be checked. Other temperatures are nearly unchecked, and the cold values can be much lower still, as Si₃N₄'s was at 100 K.", "cautions": ["Some of these results are doubtful; see the notes after them."], "at_300_k_w_per_m_k": 0.696, "along_x_y_and_z_at_300_k_w_per_m_k": [0.724, 0.676, 0.689], "by_temperature_w_per_m_k": {"100 K": 0.38, "150 K": 0.503, "200 K": 0.59, "250 K": 0.652, "300 K": 0.696, "400 K": 0.752, "500 K": 0.784, "600 K": 0.803}, "notes_on_the_results": {"cautions": ["In this cell, some interpolated modes away from Γ are imaginary, and are left out."]}}, "dielectric_response": {"method": "Perturbation theory in r²SCAN+rVV10 by our DFT code, on a shifted 2×2×2 mesh, with the ions' part from the harmonic modes at Γ. One soft mode can dominate that part in a cell.", "known_error": "These weren't themselves checked against measurements. In 356 oxide cells both constants were a median 2% above those of a method in VASP, whose static constant erred by about 25% against measured oxides. That one was 1.6 to 1.8 times too high for five of nine films with much La or Zr, and only 0.4 to 0.6 of the four highest measured constants, those of Nb₂O₅, SrTa₂O₆, LaLuO₃ and a bismuth borate.", "electronic_dielectric_constant": 4.31, "static_dielectric_constant": 39.0, "mean_born_charges_e": {"La": 4.4, "O": -2.51, "Ta": 5.9}}, "run_times": ["r²SCAN+rVV10 relaxation, perturbation theory with a field and Allen–Feldman sums in our DFT code (100 atoms): 785 s on 16 vCPUs (AMD EPYC)."]}